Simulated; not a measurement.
{"material": "amorphous Ge₄₄Se₅₆", "family": "infrared chalcogenide glasses", "design": {"base": "Ge", "second": "Se", "second_percent": 56, "third": null, "third_percent": 0, "fourth": null, "fourth_percent": 0}, "nominal_atomic_percent": {"Ge": 44.0, "Se": 56.0}, "method": "One cell of this glass, which learned potentials quenched from the melt and DFT then relaxed. One cell's values scatter about the glass's. The melts were cooled under a load, which was chosen to bring six trial glasses near their measured densities. So fast a quench leaves more disorder than a real glass has, and the composition may really crystallise or unmix. VASP then calculated the cells in r²SCAN+rVV10 at one k-point, without spin. A cell counts as relaxed if no force is over 0.15 eV/Å. A learned potential proposes how the ions follow a strain or a field, and directions in which it slides are pinned. That can leave one cell's modulus a fifth too high. The moduli are Voigt's averages, an upper bound. Neighbours are counted within 0.4 Å of the sum of their covalent radii but not across four-membered rings, and their means are over the atoms. The mean bond length averages each kind of bond's median. The formation energy is from the elements' crystals and molecules, whose runs had their own cutoff and k-meshes, with no correction. The electrons' responses are plain r²SCAN's. The spectrum is of independent electrons on a finer mesh, with the empty bands raised by HSE06's shift. Tauc's line is fitted where α is 100,000 to 400,000 per cm. The index is at 1550 nm, from that spectrum alone. The index leaves out the defects' absorption, below the Tauc gap or under 0.25 eV in r²SCAN. A nearly gapless cell's index can be a fifth from the others'.", "check_against_measurements": {"summary": "Against measurements on chalcogenide films and glasses, this method's mean error, and its root-mean-square error in a change, were: density 3% low and 4% (32 cases, and 1 with no value); Young's modulus 14% low and 20% (32 cases); index 7% high and 11% (18 cases); dielectric constant κ 4% high and 24% (8 cases, and 2 with no value); Tauc gap 22% low and 29% (27 cases). Over amorphous materials of all sorts, they were 1% high and 2% for 50 bond lengths, and 1% high and 13% for 53 coordination numbers. Between like materials the Tauc gap did no better than predicting no change. There were too few cases to judge dielectric constant κ. No formation energy or thermal conductivity was compared.", "properties": {"density": {"bar": "met", "least_change_taken_as_resolved": "10%"}, "Young's modulus": {"bar": "missed, with an error in a change of 20%, against a bar of 13% and 44% for predicting no change", "least_change_taken_as_resolved": "22%"}, "refractive index": {"bar": "missed, with an error in a change of 11%, against a bar of 3.5% and 22% for predicting no change", "least_change_taken_as_resolved": "13%"}, "mean bond length": {"bar": "missed, with an error in a change of 2.7% among films, against a bar of 2% and 22% for predicting no change", "least_change_taken_as_resolved": "4%"}, "mean coordination number": {"bar": "missed, with an error in a change of 13% (15% among films), against a bar of 10% and 69% for predicting no change", "least_change_taken_as_resolved": "17%"}}, "failed": {"Tauc gap, between like materials": "an error in a change of 29%, against a bar of 9% and 24% for predicting no change"}}, "atoms_in_the_cell": {"Ge": 44, "Se": 56}, "density_g_per_cm3": 4.675, "youngs_modulus_gpa": 25.428, "mean_coordination": 2.88, "mean_bond_length_angstrom": 2.484, "formation_energy_ev_per_atom": -0.155, "static_dielectric_constant": 16.614, "refractive_index": 3.1, "tauc_gap_ev": 1.188, "bulk_modulus_gpa": 19.868, "shear_modulus_gpa": 9.881, "electronic_dielectric_constant": 8.998, "hse06_gap_between_levels_at_gamma_ev": 1.053, "failures": [], "structure_from_the_learned_potential": {"cubic_cell_side_angstrom": 13.972, "positions_angstrom": {"Ge": [[4.59, 6.606, 5.607], [11.749, 5.561, 4.742], [0.1, 5.158, 8.821], [8.263, 3.919, 1.713], [1.773, 0.34, 7.721], [13.657, 11.014, 8.735], [0.488, 2.139, 11.613], [8.726, 7.766, 2.214], [10.928, 12.397, 2.73], [10.383, 11.618, 13.155], [2.846, 3.621, 1.231], [1.611, 6.936, 11.303], [0.313, 3.879, 0.862], [1.222, 8.894, 8.413], [5.613, 8.96, 3.83], [7.916, 4.494, 9.75], [7.901, 3.245, 6.59], [0.165, 0.527, 9.68], [9.373, 1.002, 0.114], [5.351, 5.827, 1.914], [4.914, 2.874, 9.25], [2.915, 13.909, 13.051], [5.123, 4.471, 4.206], [7.532, 0.235, 9.399], [13.08, 8.478, 6.239], [11.59, 1.692, 3.067], [8.153, 11.957, 10.588], [5.701, 2.358, 0.355], [2.94, 11.898, 1.29], [8.528, 7.272, 11.962], [1.485, 1.921, 3.915], [0.195, 7.428, 3.117], [10.925, 9.091, 3.625], [4.84, 0.3, 6.996], [6.778, 11.092, 7.071], [6.56, 8.306, 9.433], [11.89, 13.108, 5.975], [2.238, 4.694, 7.318], [2.038, 8.005, 1.212], [12.291, 2.471, 7.094], [4.358, 12.145, 4.553], [1.639, 10.776, 12.183], [10.083, 10.458, 9.943], [12.73, 5.756, 13.889]], "Se": [[9.06, 13.764, 2.201], [0.172, 6.349, 5.354], [3.158, 12.503, 11.21], [2.797, 2.214, 12.389], [10.134, 11.352, 4.688], [2.321, 11.533, 3.528], [5.331, 0.697, 10.161], [6.666, 7.93, 5.656], [10.713, 7.719, 5.744], [13.571, 7.399, 9.701], [8.023, 11.371, 12.905], [10.255, 3.207, 0.629], [13.499, 3.37, 3.175], [6.903, 2.178, 2.525], [4.645, 0.474, 4.515], [10.926, 13.875, 12.618], [2.673, 4.2, 3.772], [6.236, 10.885, 9.62], [0.365, 12.332, 6.788], [3.697, 6.673, 7.825], [6.213, 8.108, 1.621], [10.694, 1.947, 5.46], [6.244, 11.21, 3.457], [13.477, 12.463, 10.69], [13.571, 4.277, 11.075], [13.325, 1.943, 13.729], [11.527, 10.803, 1.105], [9.369, 5.08, 11.492], [3.397, 8.307, 4.258], [11.915, 0.972, 8.869], [7.448, 1.313, 12.816], [5.402, 2.967, 6.939], [9.764, 7.747, 13.912], [7.444, 13.599, 7.068], [3.4, 5.962, 0.423], [2.687, 9.123, 10.525], [6.263, 7.805, 11.875], [0.628, 2.126, 6.37], [11.32, 10.771, 7.952], [11.53, 10.077, 11.764], [4.649, 13.485, 0.684], [1.091, 13.101, 0.395], [2.608, 3.112, 9.246], [11.922, 4.722, 7.725], [0.285, 7.753, 13.373], [8.743, 2.349, 8.945], [12.922, 13.459, 3.554], [8.596, 5.528, 3.375], [8.139, 5.513, 7.653], [13.442, 9.63, 3.984], [12.002, 6.65, 2.268], [9.176, 8.23, 9.731], [6.729, 4.871, 0.121], [5.729, 4.587, 10.612], [4.291, 11.381, 6.79], [3.487, 9.98, 0.006]]}}, "structure_relaxed_by_dft": {"cubic_cell_side_angstrom": 13.935, "positions_angstrom": {"Ge": [[4.7, 6.523, 5.564], [11.674, 5.513, 5.044], [0.069, 5.097, 8.8], [8.236, 3.852, 1.72], [1.736, 0.176, 7.687], [13.458, 10.941, 8.74], [0.478, 2.141, 11.628], [8.801, 7.609, 2.253], [11.006, 12.397, 2.678], [10.393, 11.576, 13.12], [2.882, 3.681, 1.299], [1.593, 6.919, 11.312], [0.35, 4.015, 0.876], [1.125, 8.915, 8.36], [5.707, 8.914, 3.814], [7.958, 4.48, 9.558], [7.851, 2.943, 6.506], [0.199, 0.502, 9.682], [9.485, 1.035, 0.071], [5.351, 5.825, 1.907], [4.829, 2.947, 9.196], [2.843, 0.002, 13.06], [5.174, 4.384, 4.189], [7.468, 0.242, 9.449], [13.08, 8.519, 6.263], [11.68, 1.719, 2.917], [8.052, 11.959, 10.632], [5.778, 2.386, 0.102], [2.973, 11.831, 1.257], [8.431, 7.299, 11.89], [1.513, 2.007, 3.817], [0.202, 7.309, 3.098], [10.937, 9.001, 3.664], [4.696, 0.184, 7.106], [6.717, 10.973, 7.227], [6.193, 8.378, 9.568], [11.922, 13.153, 5.826], [2.186, 4.656, 7.264], [2.113, 8.126, 1.249], [12.271, 2.411, 6.974], [4.334, 12.012, 4.583], [1.674, 10.777, 12.145], [9.903, 10.45, 9.897], [12.632, 5.831, 13.869]], "Se": [[9.144, 13.799, 2.172], [0.137, 6.362, 5.439], [3.084, 12.61, 11.15], [2.779, 2.286, 12.424], [10.227, 11.438, 4.697], [2.342, 11.36, 3.482], [5.318, 0.85, 10.26], [6.764, 7.893, 5.651], [10.691, 7.74, 5.887], [13.505, 7.337, 9.653], [8.003, 11.426, 12.959], [10.288, 3.263, 0.651], [13.491, 3.487, 3.2], [6.859, 2.046, 2.343], [4.518, 0.401, 4.626], [11.058, 13.809, 12.594], [2.682, 4.308, 3.858], [6.045, 10.973, 9.758], [0.418, 12.143, 6.8], [3.68, 6.642, 7.722], [6.345, 8.09, 1.604], [10.66, 1.97, 5.282], [6.294, 11.196, 3.52], [13.418, 12.393, 10.671], [13.391, 4.203, 11.025], [13.331, 1.989, 13.772], [11.575, 10.748, 1.07], [9.366, 5.161, 11.315], [3.5, 8.179, 4.161], [11.92, 0.974, 8.809], [7.614, 1.331, 12.663], [5.263, 2.826, 6.882], [9.722, 7.661, 13.848], [7.389, 13.483, 7.154], [3.397, 6.031, 0.432], [2.692, 9.082, 10.447], [6.158, 7.853, 12.007], [0.657, 1.994, 6.305], [11.101, 10.893, 7.938], [11.377, 9.961, 11.668], [4.578, 13.537, 0.75], [1.048, 12.998, 0.406], [2.551, 3.311, 9.363], [11.819, 4.657, 7.668], [0.286, 7.803, 13.348], [8.761, 2.255, 8.912], [13.027, 13.429, 3.481], [8.508, 5.377, 3.468], [8.192, 5.287, 7.352], [13.463, 9.575, 3.981], [11.891, 6.687, 2.256], [8.88, 8.269, 9.602], [6.769, 4.87, 0.098], [5.776, 4.713, 10.41], [4.215, 11.21, 6.81], [3.612, 9.997, 13.808]]}}, "run_times": ["melt and quench on a learned NEP in LAMMPS, and an anneal on PET-MAD-S 1.6, 6 runs (100 atoms): 723 to 1,231 s each on 4 vCPUs (AMD EPYC, Intel Xeon).", "r²SCAN+rVV10 relaxation in VASP, 6 runs (100 atoms): 414 to 1,139 s each on 16 vCPUs (AMD EPYC, Intel Xeon).", "r²SCAN response to a field in VASP, 4 runs (100 atoms): 1,394 to 2,604 s each on 16 vCPUs (AMD EPYC, Intel Xeon).", "r²SCAN+rVV10 force constants in VASP, 4 runs (100 atoms): 352 to 466 s each on 16 vCPUs (Intel Xeon).", "r²SCAN+rVV10 elastic constants in VASP, 6 runs (100 atoms): 584 to 890 s each on 16 vCPUs (AMD EPYC, Intel Xeon).", "HSE06 levels in VASP, 4 runs (100 atoms): 144 to 190 s each on 16 vCPUs (AMD EPYC, Intel Xeon).", "r²SCAN optical spectrum in VASP, 4 runs (100 atoms): 378 to 600 s each on 16 vCPUs (AMD EPYC, Intel Xeon)."]}